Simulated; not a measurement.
{"formula": "ZnSnAs2", "space_group": "I-42d", "property": "the elastic constants, and the bulk, shear and Young's moduli", "method": {"name": "small strains, starting from the crystal as relaxed in LAK", "program": "VASP 6.6.1", "run_in": "LAK", "as_run": ["VASP strained the relaxed crystal, in LAK."], "in_general": "The cell is strained slightly along each independent direction, its atoms are relaxed, and the elastic constants are read from the stresses, in the ground state's own method and magnetic order. The moduli are Hill's means for a dense polycrystal at 0 K. They say how a perfect crystal gives at first, and nothing of when it yields or breaks. Our DFT code, VASP or ABINIT gives the forces and stresses, and our own scripts fit the constants to them. Outside our DFT code they also relax the atoms, and they correct VASP's stress for its cutoff."}, "notes": ["VASP strained the relaxed crystal, in LAK."], "structure": {"cell": {"a": 5.975, "c": 11.985}, "sites": [["Zn", "4a", 0, 0, 0], ["Sn", "4b", 0, 0, 0.5], ["As", "8d", 0.2288, 0.25, 0.125]], "relaxed_in": "LAK", "starting_structure": "a measured one from the Crystallography Open Database"}, "values": {"bulk_modulus_in_GPa": 57, "shear_modulus_in_GPa": 36, "Young's_modulus_in_GPa": 89}, "notes_on_the_results": {"notes": ["Elastic constants in GPa (atoms relaxed under strains of about 1%, x along a and y in the plane of a and b): C₁₁ = 88.0, C₁₂ = 40.0, C₁₃ = 40.5, C₃₃ = 92.1, C₄₄ = 46.4, C₆₆ = 46.1.", "A polycrystal, by Hill's mean: bulk modulus 56.7 GPa, shear modulus 35.9 GPa, Young's modulus 88.9 GPa, Poisson's ratio 0.24."]}, "run_times": {"this_calculation": ["The learned potential PET-OMat, finite-difference Hessian to precondition DFT's relaxation, 4 runs (8 atoms): 9 to 10 s each on 4 vCPUs, summing to 38 s.", "VASP, LAK relaxation in a fixed cell for the elastic constants, 4 runs (8 atoms, 12×12×12 k-mesh): from 13 min (3 steps) to 1.7 h (7 steps) on 32 vCPUs, summing to 3.7 h.", "Together these used 117 vCPU-hours."]}}